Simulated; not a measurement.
{"formula": "Ru6ZnSi5", "space_group": "Immm", "property": "relaxed structure and formation energy", "method": {"name": "r²SCAN", "program": "dft", "known_error": "On alloys and other crystals with few anions or none in our tests, it missed measured formation enthalpies by 0.05 eV per atom and volumes by 1.5% on average. Its competing phases and elements may have used one too. Put on one zero, their energies agreed within 0.13 meV per atom in nine of ten, but about one magnetic run in fifty ended in another state."}, "notes": ["A learned potential took the relaxation's first steps, and DFT finished it. No distortion of lower symmetry was looked for, except any that an order of spins or orbitals brings, so the crystal may be unstable against one.", "The hull is built from a list of measured and predicted phases of these elements, in the same method. Most of those were relaxed by a learned potential and then loosely by DFT, which in a few left the potential's cell as it was.", "In our tests the cohesive energies of 22 transition metals missed by 0.4 eV per atom on average, and a compound carries its elements' errors in proportion.", "The states at the Fermi level are averaged over about 0.1 eV.", "A label such as Ru1 counts that element's sites, in the structure's order.", "The formation energy is relative to hcp Ru, hcp Zn and diamond Si.", "Our list of phases has no other structure of this formula, so none was compared."], "values": {"formation_energy_eV_per_atom": -0.598, "energy_above_hull_meV_per_atom": 0, "cohesive_energy_eV_per_atom": 5.81, "band_gap_eV": 0.0, "states_at_fermi_level_per_eV_per_atom": 0.21, "unenhanced_sommerfeld_coefficient_mJ_per_K2_per_mol_of_atoms": 0.5, "density_g_per_cm3": 9.04, "volume_Å3_per_atom": 12.44, "magnetic_order": "none", "dimensions_of_bonding": 3, "is_polar": false, "nearest_neighbours_Å": {"Ru–Si": 2.5, "Ru–Zn": 2.56}, "neighbours": {"Ru1": "6 Si (4 at 2.50 and 2 at 2.53 Å), 2 Zn at 2.56 Å and 6 Ru (1 at 2.82, 4 at 2.95 and 1 at 3.04 Å)", "Ru2": "7 Si (2 at 2.50, 2 at 2.51 and 3 at 2.55 Å), 1 Zn at 2.59 Å and 6 Ru at 2.85 to 2.99 Å", "Zn": "8 Ru (4 at 2.56 and 4 at 2.59 Å) and 6 Si (4 at 2.89 and 2 at 2.93 Å)", "Si1": "8 Ru (4 at 2.50 and 4 at 2.55 Å), 4 Si at 2.92 Å and 2 Zn at 2.93 Å", "Si2": "8 Ru (2 at 2.50, 2 at 2.53 and 4 at 2.55 Å), 2 Zn at 2.89 Å and 4 Si (2 at 2.93 and 2 at 2.94 Å)", "Si3": "8 Ru (4 at 2.50 and 4 at 2.51 Å) and 6 Si (2 at 2.92, 2 at 2.93 and 2 at 2.94 Å)"}, "lowest_mixture_of_other_formulas": [{"formula": "Ru5ZnSi4", "space_group": "P4/mmm", "share_of_atoms": 0.833, "formation_energy_eV_per_atom": -0.574, "structure_is_from": "OQMD"}, {"formula": "RuSi", "space_group": "P2_13", "share_of_atoms": 0.167, "formation_energy_eV_per_atom": -0.66, "structure_is_from": "the Materials Project"}], "energy_above_that_mixture_meV_per_atom": -10}, "structure": {"cell": {"a": 4.122, "b": 5.851, "c": 12.377}, "sites": [["Ru", "4g", 0, 0.2594, 0], ["Ru", "8l", 0, 0.2446, 0.3294], ["Zn", "2b", 0, 0.5, 0.5], ["Si", "2c", 0.5, 0.5, 0], ["Si", "4i", 0, 0, 0.1636], ["Si", "4j", 0.5, 0, 0.3326]], "relaxed_in": "r²SCAN", "before_relaxation": {"source": "a guess, made by putting other elements into another crystal's structure, and relaxing or resizing it with learned potentials", "space_group": "Immm", "cell": {"a": 4.133, "b": 5.854, "c": 12.382}, "sites": [["Ru", "4g", 0, 0.2582, 0], ["Ru", "8l", 0, 0.2456, 0.3296], ["Zn", "2b", 0, 0.5, 0.5], ["Si", "2c", 0.5, 0.5, 0], ["Si", "4i", 0, 0, 0.164], ["Si", "4j", 0.5, 0, 0.3334]]}}, "notes_on_the_results": {"notes": ["The relaxed crystal is itself among the listed phases, one built by analogy with a form of MgRu₆Si₅.", "No lower state came from starting with parallel spins."]}, "run_times": {"relaxation_and_ground_state": ["The learned potential PET-MAD, first guess at the structure, which DFT may not use (12 atoms): 12 s on 4 vCPUs (AMD EPYC).", "r²SCAN single point, 5 runs (12 atoms): from 11 s (192 k-points, light settings) to 23 s (576 k-points) on 4 vCPUs (AMD EPYC), summing to 78 s.", "r²SCAN relaxation (12 atoms, 243 k-points, 6 steps): 10 s on 16 vCPUs (AMD EPYC).", "r²SCAN single point with band energies (12 atoms, 320 k-points, bands at 249 k-points): 15 s on 16 vCPUs (AMD EPYC).", "Together these used 13 vCPU-minutes."]}}